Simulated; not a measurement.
{"formula": "La2CoNi3P4", "space_group": "P-4m2", "property": "plasma frequency and Fermi velocity", "method": {"name": "r²SCAN", "program": "The DFT code and BoltzTraP2 26.3.1", "known_error": "In our tests on 28 metals, its plasma frequencies missed the measured ones by 13% in the median and were mostly too high, most of all in the magnets Fe and FeSn, at 1.7 and 2.6 times the measured."}, "notes": ["BoltzTraP2 interpolated the bands from 2142 irreducible k-points. The sums over the Fermi surface are at 300 K, without spin–orbit coupling. The plasma frequency is Drude's, unscreened. All electrons are taken to have one mean free path λ, which isn't calculated. Correlations that make electrons heavier are left out.", "These are the figures of the magnetic order that is given, and can change much with that order.", "The remaining notes are on the crystal's structure and ground state.", "r²SCAN puts the magnetic metals Cr, Fe and Co too low in energy beside many of their compounds, so one that has been made can seem unstable, most of all where that element is among its competing phases.", "r²SCAN can give a metal moments that are too large, or that the real one lacks, and can choose the wrong order."], "caution": "The crystal's structure or ground state is in some doubt; see the notes after the results.", "structure": {"cell": {"a": 4.073, "c": 9.308}, "sites": [["La", "2g", 0, 0.5, 0.2516], ["Co", "1a", 0, 0, 0], ["Ni", "1b", 0.5, 0.5, 0], ["Ni", "2g", 0, 0.5, 0.6087], ["P", "1c", 0.5, 0.5, 0.5], ["P", "1d", 0, 0, 0.5], ["P", "2g", 0, 0.5, 0.8712]], "relaxed_in": "r²SCAN", "starting_structure": "a calculated one from the Alexandria database"}, "values": {"plasma_frequency_eV": 3.28, "rms_fermi_velocity_1e5_m_per_s": 4.93, "resistivity_times_mean_free_path_1e-16_ohm_m2": 24.5, "lowest_plasma_frequency_eV": 2.45, "highest_plasma_frequency_eV": 3.63, "resistivity_times_mean_free_path_along_best_axis_1e-16_ohm_m2": 20.1, "resistivity_times_mean_free_path_along_worst_axis_1e-16_ohm_m2": 43.9, "spin_polarisation_of_current_percent": 28}, "ground_state": {"method": "r²SCAN", "program": "dft", "energy_above_hull_meV_per_atom": 24, "magnetic_order": "ferromagnetic", "kind_of_order_is_decided_in_this_method": false}, "notes_on_the_results": {"notes": ["The plasma frequency is 3.63 eV in the ab plane and 2.45 along c, with a root mean square of 3.28.", "The resistivity times λ is 20.1 × 10⁻¹⁶ Ω m² in the ab plane and 43.9 along c, with a harmonic mean of 24.5.", "The mean plasma frequency is 2.62 eV for the majority spin and 1.97 eV for the minority spin, which add in squares. In these sums the two spins have 0.15 and 0.11 states per eV and atom, with root-mean-square velocities of 5.20 and 4.54 × 10⁵ m/s. With one relaxation time, the current's spin polarisation is 28%, in favour of the majority spin.", "The remaining notes are on the crystal's structure and ground state.", "The magnetic order is undecided, since the lowest states are too close to rank with confidence."]}, "run_times": {"this_property": ["r²SCAN single point with band energies, 13 runs (10 atoms, 576 k-points, spin-polarised): from 20 s (bands at 60 k-points) to 58 s (bands at 320 k-points) on 16 vCPUs (AMD EPYC), summing to 9.3 min.", "BoltzTraP2, band interpolation and Boltzmann transport, 5 runs (10 atoms): from 6 s (11 bands, 135 irreducible k-points) to 55 s (11 bands, 2,142 irreducible k-points) on 4 vCPUs (AMD EPYC), summing to 93 s.", "Together these used 2.6 vCPU-hours."]}}